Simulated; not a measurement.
{"formula": "C28H36S2", "space_group": "P-1", "property": "electric field gradients and quadrupole couplings", "method": {"name": "r²SCAN+rVV10", "program": "dft", "known_error": "In our tests on 74 crystals, 83 quadrupole couplings of various elements lay typically 10% from the measured ones, and within 25% four times in five, though small ones can be far off."}, "notes": ["The gradients are for atoms at rest. Vzz is the tensor's principal value of largest size. A coupling is the size of eQVzz/h, for the isotope's tabulated quadrupole moment Q (Stone, IAEA, INDC(NDS)-0833, 2021). A site's number counts its element's sites in the structure's order.", "Our tests had no ²H. Where water or a CH₃, NH₃ or NH₄ group turns, a measured coupling is an average, and can be far smaller.", "The remaining notes are on the crystal's structure and ground state.", "In a crystal of molecules, the gap in r²SCAN+rVV10 was typically 35 to 45% narrower than by G₀W₀ in our tests."], "caution": "Some of these results are doubtful; see the notes after them.", "values": {"sites": {"C1": {"Vzz_1e21_V_per_m2": 2.41, "asymmetry": 0.32}, "C2": {"Vzz_1e21_V_per_m2": -0.25, "asymmetry": 0.01}, "C3": {"Vzz_1e21_V_per_m2": 2.26, "asymmetry": 0.13}, "C4": {"Vzz_1e21_V_per_m2": 2.34, "asymmetry": 0.22}, "C5": {"Vzz_1e21_V_per_m2": -0.44, "asymmetry": 0.69}, "C6": {"Vzz_1e21_V_per_m2": -2.3, "asymmetry": 0.14}, "C7": {"Vzz_1e21_V_per_m2": -0.31, "asymmetry": 0.16}, "C8": {"Vzz_1e21_V_per_m2": 2.08, "asymmetry": 0.1}, "C9": {"Vzz_1e21_V_per_m2": -0.38, "asymmetry": 0.91}, "C10": {"Vzz_1e21_V_per_m2": 0.61, "asymmetry": 1.0}, "C11": {"Vzz_1e21_V_per_m2": 1.54, "asymmetry": 0.18}, "C12": {"Vzz_1e21_V_per_m2": 0.29, "asymmetry": 0.63}, "C13": {"Vzz_1e21_V_per_m2": 0.93, "asymmetry": 0.32}, "C14": {"Vzz_1e21_V_per_m2": -2.62, "asymmetry": 0.05}, "H1": {"Vzz_1e21_V_per_m2": 2.7, "asymmetry": 0.03, "isotope": "2H", "quadrupole_coupling_size_MHz": 0.186, "highest_NQR_line_MHz": 0.141}, "H2": {"Vzz_1e21_V_per_m2": 2.72, "asymmetry": 0.02, "isotope": "2H", "quadrupole_coupling_size_MHz": 0.188, "highest_NQR_line_MHz": 0.142}, "H3": {"Vzz_1e21_V_per_m2": 2.91, "asymmetry": 0.07, "isotope": "2H", "quadrupole_coupling_size_MHz": 0.201, "highest_NQR_line_MHz": 0.154}, "H4": {"Vzz_1e21_V_per_m2": 2.7, "asymmetry": 0.02, "isotope": "2H", "quadrupole_coupling_size_MHz": 0.187, "highest_NQR_line_MHz": 0.141}, "H5": {"Vzz_1e21_V_per_m2": 2.73, "asymmetry": 0.03, "isotope": "2H", "quadrupole_coupling_size_MHz": 0.189, "highest_NQR_line_MHz": 0.143}, "H6": {"Vzz_1e21_V_per_m2": 2.71, "asymmetry": 0.03, "isotope": "2H", "quadrupole_coupling_size_MHz": 0.187, "highest_NQR_line_MHz": 0.142}, "H7": {"Vzz_1e21_V_per_m2": 2.7, "asymmetry": 0.03, "isotope": "2H", "quadrupole_coupling_size_MHz": 0.187, "highest_NQR_line_MHz": 0.141}, "H8": {"Vzz_1e21_V_per_m2": 2.92, "asymmetry": 0.08, "isotope": "2H", "quadrupole_coupling_size_MHz": 0.202, "highest_NQR_line_MHz": 0.156}, "H9": {"Vzz_1e21_V_per_m2": 2.7, "asymmetry": 0.02, "isotope": "2H", "quadrupole_coupling_size_MHz": 0.187, "highest_NQR_line_MHz": 0.141}, "H10": {"Vzz_1e21_V_per_m2": 2.73, "asymmetry": 0.02, "isotope": "2H", "quadrupole_coupling_size_MHz": 0.188, "highest_NQR_line_MHz": 0.142}, "H11": {"Vzz_1e21_V_per_m2": 2.68, "asymmetry": 0.04, "isotope": "2H", "quadrupole_coupling_size_MHz": 0.185, "highest_NQR_line_MHz": 0.141}, "H12": {"Vzz_1e21_V_per_m2": 2.74, "asymmetry": 0.02, "isotope": "2H", "quadrupole_coupling_size_MHz": 0.19, "highest_NQR_line_MHz": 0.143}, "H13": {"Vzz_1e21_V_per_m2": 2.77, "asymmetry": 0.02, "isotope": "2H", "quadrupole_coupling_size_MHz": 0.191, "highest_NQR_line_MHz": 0.144}, "H14": {"Vzz_1e21_V_per_m2": 2.97, "asymmetry": 0.08, "isotope": "2H", "quadrupole_coupling_size_MHz": 0.205, "highest_NQR_line_MHz": 0.158}, "H15": {"Vzz_1e21_V_per_m2": 2.73, "asymmetry": 0.02, "isotope": "2H", "quadrupole_coupling_size_MHz": 0.189, "highest_NQR_line_MHz": 0.143}, "H16": {"Vzz_1e21_V_per_m2": 2.84, "asymmetry": 0.02, "isotope": "2H", "quadrupole_coupling_size_MHz": 0.196, "highest_NQR_line_MHz": 0.148}, "H17": {"Vzz_1e21_V_per_m2": 2.72, "asymmetry": 0.04, "isotope": "2H", "quadrupole_coupling_size_MHz": 0.188, "highest_NQR_line_MHz": 0.143}, "H18": {"Vzz_1e21_V_per_m2": 2.8, "asymmetry": 0.02, "isotope": "2H", "quadrupole_coupling_size_MHz": 0.193, "highest_NQR_line_MHz": 0.146}, "S": {"Vzz_1e21_V_per_m2": 17.1, "asymmetry": 0.78, "Vzz_axis": "at 42° to its shortest bond (to C)", "isotope": "33S", "quadrupole_coupling_size_MHz": 28.7, "highest_NQR_line_MHz": 15.7}}}, "structure": {"cell": {"a": 6.567, "b": 9.142, "c": 10.194, "alpha": 76.42, "beta": 76.09, "gamma": 71.35}, "sites": [["C", "2i", 0.009, 0.2128, 0.0318], ["C", "2i", 0.0296, 0.7832, 0.506], ["C", "2i", 0.0788, 0.4555, 0.0423], ["C", "2i", 0.1199, 0.2904, 0.0767], ["C", "2i", 0.1324, 0.615, 0.5694], ["C", "2i", 0.1469, 0.7003, 0.0506], ["C", "2i", 0.1448, 0.2013, 0.5755], ["C", "2i", 0.1919, 0.537, 0.0897], ["C", "2i", 0.2364, 0.0336, 0.645], ["C", "2i", 0.3077, 0.6003, 0.65], ["C", "2i", 0.3533, 0.4761, 0.1755], ["C", "2i", 0.3956, 0.0179, 0.7375], ["C", "2i", 0.4021, 0.4317, 0.7165], ["C", "2i", 0.43, 0.5874, 0.2001], ["H", "2i", 0.0047, 0.5658, 0.6375], ["H", "2i", 0.0407, 0.1448, 0.4131], ["H", "2i", 0.0414, 0.0867, 0.0604], ["H", "2i", 0.075, 0.277, 0.6536], ["H", "2i", 0.0997, 0.9893, 0.7057], ["H", "2i", 0.1575, 0.8326, 0.4378], ["H", "2i", 0.2019, 0.5434, 0.4882], ["H", "2i", 0.2407, 0.2239, 0.1403], ["H", "2i", 0.2382, 0.674, 0.7294], ["H", "2i", 0.2778, 0.2451, 0.5074], ["H", "2i", 0.2691, 0.386, 0.7818], ["H", "2i", 0.3157, 0.9586, 0.567], ["H", "2i", 0.3217, 0.0947, 0.8141], ["H", "2i", 0.4123, 0.3534, 0.2178], ["H", "2i", 0.4394, 0.6454, 0.5821], ["H", "2i", 0.4442, 0.8982, 0.7932], ["H", "2i", 0.4732, 0.3574, 0.6374], ["H", "2i", 0.4562, 0.9516, 0.3212], ["S", "2i", 0.3069, 0.7728, 0.1169]], "relaxed_in": "r²SCAN+rVV10", "starting_structure": "a measured one from the Crystallography Open Database"}, "ground_state": {"method": "r²SCAN+rVV10", "program": "dft", "energy_above_hull_meV_per_atom": 76, "magnetic_order": "none"}, "notes_on_the_results": {"notes": ["By Löwdin's projections, S's p orbital along the axis of Vzz holds 0.97 electrons, and the two across it 1.53 each on average. These counts move charge from anions to cations, so they compare only between sites with like neighbours, and to about 0.03 electron. In our tests such counts followed large changes of a gradient, but not always those of about 10%.", "Where the asymmetry is near 1, Vzz's sign and axis say little."]}, "run_times": {"this_property": ["r²SCAN+rVV10 single point with electric field gradients (66 atoms, 72 k-points): 17 s on 16 vCPUs (AMD EPYC).", "r²SCAN+rVV10 single point (66 atoms, 72 k-points): 70 s on 16 vCPUs (Intel Xeon).", "Together these used 23 vCPU-minutes."]}}